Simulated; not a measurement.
{"formula": "Mg7Au2Ga", "space_group": "P3m1", "property": "orbital make-up of the electronic states", "method": {"name": "r²SCAN, with Löwdin's projections of the states", "program": "our DFT code", "known_error": "In our tests on 61 crystals, our DFT code and VASP agreed within 0.05 eV on a centre and 1 point on a share nine times in ten, but another choice of orbitals often changes a share by 10 to 60% of itself, and typically moves a centre by 0.1 eV, or by 0.3 for an early metal's d and 0.7 for a metal's p."}, "notes": ["Our DFT code projects the states on free atoms' orbitals, made orthogonal by Löwdin's method, and our own script averages over energy, so counts and shares are approximate.", "A shell's centre is the mean energy of the middle 80% of its filled states, over all its element's atoms, and its marks are the means around their 10% and 90% points. Its count includes its share of the bonds, so a formally empty shell has one too.", "Energies are from the Fermi level, and states are counted down to −12 eV, or −17 for Ga 4s and Ga 4p. A shell may have gaps between its marks, so its centre is a mean and needn't be a level. Weight in a distant band can pull a mark far out, and the centre too.", "Densities of states are of both spins, and are converged to about 5%, except beside narrow peaks and in dips. Those at the Fermi level are averaged over about 0.1 eV, so beside a steep edge they take in its tail.", "These states are calculated without spin–orbit coupling, which would split Au 5d."], "caution": "Some of these results are doubtful; see the notes after them.", "values": {"filled_shells": {"Au 5d": {"electrons_per_atom": 9.8, "centre_eV": -5.16, "lower_mark_eV": -5.5, "upper_mark_eV": -4.7}, "Ga 4s": {"electrons_per_atom": 1.7, "centre_eV": -6.41, "lower_mark_eV": -8.2, "upper_mark_eV": -2.5}, "Ga 4p": {"electrons_per_atom": 3.9, "centre_eV": -2.29, "lower_mark_eV": -4.8, "upper_mark_eV": -0.5}}, "states_at_the_fermi_level_per_eV_per_atom": 0.35, "mean_states_per_eV_per_atom_in_ranges_from_the_fermi_level": {"−1.5 to 0 eV": 0.36, "−0.3 to 0 eV": 0.39, "0 to 0.3 eV": 0.31, "0 to 1.5 eV": 0.32}, "shares_at_the_fermi_level_percent": {"Ga 4p": 17, "Au 5d": 2, "Ga 4s": 1, "the rest": 80}, "states_at_the_fermi_level_per_eV_per_atom_of_its_element": {"Au 5d": 0.03, "Ga 4s": 0.035, "Ga 4p": 0.6}}, "structure": {"cell": {"a": 4.607, "c": 11.297}, "sites": [["Mg", "1a", 0, 0, 0], ["Mg", "1a", 0, 0, 0.2574], ["Mg", "1a", 0, 0, 0.5273], ["Mg", "1b", "1/3", "2/3", 0.366], ["Mg", "1b", "1/3", "2/3", 0.8513], ["Mg", "1c", "2/3", "1/3", 0.1431], ["Mg", "1c", "2/3", "1/3", 0.6869], ["Au", "1a", 0, 0, 0.7642], ["Au", "1b", "1/3", "2/3", 0.1087], ["Ga", "1c", "2/3", "1/3", 0.4226]], "relaxed_in": "r²SCAN", "starting_structure": "a calculated one from the Alexandria database"}, "ground_state": {"method": "r²SCAN", "program": "our DFT code", "energy_above_hull_meV_per_atom": 56, "magnetic_order": "none"}, "notes_on_the_results": {"notes": ["Within 1.5 eV of the Fermi level the density of states, per eV and atom and averaged over about 0.1 eV, is highest (0.40) at −0.15 eV. Within 1.5 eV of the Fermi level it is lowest (0.26) at the upper end of that range.", "The rest of the states lies in shells that aren't named, such as most elements' outer s, or in no orbital, as between the atoms. At the Fermi level it is so large that the named shells are a poor description. Most metals' empty p shells aren't projected on, so their neighbours' counts and shares take in part of that weight."]}, "run_times": {"this_property": ["Our DFT code, r²SCAN single point with density of states (10 atoms, 324 k-points, 1,734-point k-mesh for the density of states): 33 s on 16 vCPUs (AMD EPYC)."]}}